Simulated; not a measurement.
{"formula": "BaRhIn4", "space_group": "Pmma", "property": "optical response and colour of a metal", "method": {"name": "r²SCAN", "program": "dft", "known_error": "In our tests on 21 metals, its reflectance near 633 nm missed the measured one by 4 percentage points in the median, but by 19 to 28 in copper, TiN and AuAl₂, and in an earlier test by 38 in VN."}, "notes": ["The spectrum is that of independent particles, without local fields or spin–orbit coupling. The free electrons' damping isn't calculated, but taken as 0.1 eV. The transitions between bands are smeared by 0.1 eV, and their lifetimes, which would smooth peaks and dips, are left out.", "A reflectance is a flat surface's at normal incidence, and the colour is that of its mirror reflection in daylight. They and ε are means over polarisations. The film is free-standing and has that mean ε, and the sunlight is AM1.5G. The sphere is far smaller than the wavelength, and a value for a range is a mean over photon energy.", "The lowest plasmon is taken as the first energy at which ε₁ rises through zero with an ε₂ under 2, or under 5 if that zero is sharp. The strongest peak of energy loss can lie far higher. Over 8 eV ε₁ often grazes zero, so the plasmon can be many eV wide, and another zero could have counted. Its energy hasn't been tested against measurement."], "values": {"unscreened_plasma_energy_of_free_electrons_eV": 3.45, "least_unscreened_plasma_energy_over_polarisations_eV": 2.87, "polarisation_of_plasmon_and_onset": "along b", "lowest_plasmon_eV": 11.49, "interband_onset_eV": null, "reflectance_percent": {"450 nm": 55, "550 nm": 61, "633 nm": 60, "650 nm": 60}, "permittivity_at_633_nm": {"ε1": -5.0, "ε2": 25}, "interband_ε2": {"0.5 eV": 33, "0.75 eV": 24, "1 eV": 28, "1.25 eV": 38, "1.5 eV": 36, "2 eV": 24, "3 eV": 12, "5 eV": 6.0}, "plasmonic_quality_−ε1/ε2_at_633_nm": 0.2, "colour_CIELAB": {"L*": 82, "a*": -2, "b*": 4, "C*": 5}, "sunlight_absorbed_by_an_opaque_piece_percent": 41, "daylight_through_a_10_nm_film_percent": 21, "width_of_hyperbolic_range_eV": 0.0, "absorption_of_a_small_sphere_in_water_um2_per_um3": {"400 to 700 nm": 16, "700 to 1350 nm": 3.9}, "mean_interband_ε2_from_800_to_2500_nm": 32}, "structure": {"cell": {"a": 8.698, "b": 4.42, "c": 7.994}, "sites": [["Ba", "2e", 0.25, 0, 0.3955], ["Rh", "2e", 0.25, 0, 0.8215], ["In", "2a", 0, 0, 0], ["In", "2f", 0.25, 0.5, 0.0565], ["In", "4j", 0.0691, 0.5, 0.7083]], "relaxed_in": "r²SCAN", "starting_structure": "a calculated one, made by putting other elements into a structure from the Materials Project or the Crystallography Open Database and relaxing it with the learned potential PET-OMat"}, "ground_state": {"method": "r²SCAN", "program": "dft", "energy_above_hull_meV_per_atom": 17, "magnetic_order": "none"}, "notes_on_the_results": {"notes": ["The free electrons' plasma energy is 3.45 eV (3.3 along a, 4.1 along b and 2.9 along c). The plasmon is given for light polarised along b, where the crystal conducts best. That polarisation's ε₁ first rises through zero at 0.83 eV, but with an ε₂ of 25 that is too damped to count as a plasmon. The lowest zero that is sharp, or has little loss, is the plasmon at 11.49 eV.", "Up to 8 eV, the mean ε₂ of the transitions between bands has a local peak of 40 at 1.4 eV. For light polarised along b, the ε₂ of the transitions between bands is already over 1 at 0.3 eV, the lowest energy that is looked at, so no onset is given. A clear window, in which it stays under 1 just above the plasmon, is looked for only where the plasmon lies under 5 eV.", "At 633 nm, by axis, ε is −8.4 + 29i along a, 4.0 + 19i along b and −10 + 26i along c. Depending on the polarisation, it reflects 65% along a, 50% along b and 66% along c, a contrast of 16 points.", "The absorption of a small sphere of it in water has no strong, clear peak between 0.5 and 5 eV, but rises to 90 μm² per μm³ by 5 eV. The sphere's plasmon needs ε₁ near −3.5 and a small ε₂.", "From 1.77 eV to 2.19 eV, ε₁ is negative for one polarisation and positive for another, and that is the widest of several such stretches. But to count as hyperbolic it has to be larger in size than ε₂ in both, and no such range is 0.05 eV wide. Within that stretch it comes nearest at 2.00 eV, where ε is −9.2 + 28i along a, 4.6 + 20i along b and −11 + 24i along c."]}, "run_times": {"this_property": ["r²SCAN single point with independent-particle optics (12 atoms, 192 k-points, 96-point k-mesh for the optics, 185 bands, k·p interpolation between the k-points): 3.0 min on 4 vCPUs (AMD EPYC)."]}}